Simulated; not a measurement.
{"material": "amorphous Tm₂O₃ on SiGe", "family": "amorphous insulators on silicon, germanium and other cubic channels", "design": {"channel": "SiGe", "host": "Tm", "guest": null, "share": 0.4, "nitrogen": 0}, "what": "one periodic stack of amorphous Tm₂O₃ and SiGe(001), with two interfaces", "formula": "Tm46Ge44O85Si44", "method": "A stack is periodic, with two abrupt interfaces on SiGe(001), and has no native oxide, interlayer, hydrogen or fixed charge. The insulator has just enough extra anions to take the electrons of the faces' cut bonds. The channel is an unstrained, ordered cell of eight atoms, and not a random alloy. The insulator was melted and quenched between the faces by the learned potential PET-MAD, with every mass set to 25 u, under restraints that keep the channel whole, its back bonds free of anions, the anions apart and the film unpolarised. Then r²SCAN relaxed it for up to about eight steps at one k-point, with the channel's inner planes held, and lined up the two sides by the potentials at their atoms. The insulator's edges are medians over 6 cells of the glass alone, which PET-MAD quenched and r²SCAN relaxed. They are from PBE0 with 1/ε∞ of exact exchange, in one snapshot of PET-MAD's zero-point and 300 K vibrations. The channel's edges are HSE06's at r²SCAN's lattice, with the valence edge raised as spin–orbit coupling raises r²SCAN's. The code is our DFT code, but for the channel's lattice and spin–orbit shift and the glass's ε∞, which are VASP's.", "check_against_measurements": {"summary": "This method failed its check, against internal photoemission from one group on 12 channels and photoemission from seven groups on silicon. Between channels, a change in the insulator's conduction edge over the channel's valence edge was 0.68 eV off (root mean square), where 0.5 was allowed and predicting no change gives 0.70. A change of insulator was 0.69 eV off for electrons, against 0.64, and 0.87 for holes, against 0.92. Without silica, both were about twice as far off as predicting no change. Against internal photoemission, the conduction edges of insulators other than silica lay 0.5 eV too low on silicon, on average, and 0.5 eV too high on germanium. Barriers for holes were 0.7 eV too high on average, and Al₂O₃'s and HfO₂'s on silicon 0.9 to 2.3 eV too high. Nine of the alloy channels weren't compared, SiGe among them. The channel's gap, which the barrier for electrons subtracts, is unchecked, as are the density, the permittivity and the bonds.", "properties": {}}, "known_limit": "Where our DFT code holds a lanthanide's 4f shell in the core, it uses pslibrary's PAW files with an added f projector. That projector was set by agreement with VASP, so a repeat in VASP isn't wholly independent.", "caveats": ["The potential feels no long-range field, and it sets where the ions near the interface end up, and so the interface's dipole. Melting eight pairs again in r²SCAN moved their mean barriers by up to 0.7 eV, and the standard errors leave that out.", "A stack has a gap if r²SCAN gives it over 0.3 eV at its one k-point. The others are averaged in, and the mean is unsound if they are the majority.", "The learned potential treated Tm as Lu. DFT has Tm with its 4f shell in the core, so the edges leave out any 4f levels.", "By our own rule, a cell is partly crystallised if its cations' strongest Bragg peak is over half a perfect crystal's. Glassy ones have 0.15 to 0.4 of it, and some lie between.", "The hybrid's gaps of these glasses can miss those of real films by about 2 eV either way. Silica's is 9.9 eV against a measured 8.9 (Afanas'ev and Stesmans, 2000)."], "this_stack": {"electron_barrier_ev": 2.364, "hole_barrier_ev": 2.413, "r2scan_gap_at_one_k_point_ev": 1.067}, "mean_of_all_stacks": {"electron_barrier_ev": 2.409, "hole_barrier_ev": 2.367, "percent_with_a_gap": 100.0}, "partly_crystallised": false, "strongest_bragg_peak_of_the_cations": 0.249, "mean_atom_of_the_channel_faces": {"bonds_to_insulator_anions": 2.0, "bonds_to_insulator_cations": 0.0, "bonds_along_the_face": 0.0, "share_with_under_four_bonds": 0.0}, "largest_force_left_ev_angstrom": 0.123, "quench_ps": 13.8, "structure_from_learned_potential": {"lattice_angstrom": [[11.106, 0.0, 0.0], [0.0, 11.106, 0.0], [0.0, 0.0, 30.566]], "sites_fractional": [["Si", 0.0216, 0.0158, 0.4558], ["Ge", 0.2286, 0.2231, 0.4529], ["Si", 0.978, 0.4561, 0.4562], ["Ge", 0.263, 0.7575, 0.4513], ["Si", 0.4787, 0.9567, 0.462], ["Ge", 0.7609, 0.2581, 0.4503], ["Si", 0.5318, 0.5056, 0.4508], ["Ge", 0.7454, 0.7261, 0.4552], ["Si", 0.1185, 0.3664, 0.4083], ["Ge", 0.3829, 0.1085, 0.4109], ["Si", 0.1215, 0.8774, 0.4091], ["Ge", 0.3847, 0.6163, 0.4092], ["Si", 0.6268, 0.3715, 0.4036], ["Ge", 0.8815, 0.1145, 0.4089], ["Si", 0.6203, 0.867, 0.4131], ["Ge", 0.8889, 0.6139, 0.4111], ["Si", 0.999, 0.2451, 0.3627], ["Ge", 0.2472, 0.9978, 0.363], ["Si", 0.0034, 0.7479, 0.3648], ["Ge", 0.2456, 0.4975, 0.3649], ["Si", 0.499, 0.2435, 0.3638], ["Ge", 0.7425, 0.9958, 0.3657], ["Si", 0.5028, 0.7479, 0.3641], ["Ge", 0.7519, 0.5033, 0.3623], ["Si", 0.1223, 0.125, 0.3179], ["Ge", 0.3778, 0.375, 0.3179], ["Si", 0.1223, 0.625, 0.3179], ["Ge", 0.3778, 0.875, 0.3179], ["Si", 0.6223, 0.125, 0.3179], ["Ge", 0.8778, 0.375, 0.3179], ["Si", 0.6223, 0.625, 0.3179], ["Ge", 0.8778, 0.875, 0.3179], ["Si", 0.0027, 0.0, 0.2725], ["Ge", 0.2472, 0.25, 0.2725], ["Si", 0.0027, 0.5, 0.2725], ["Ge", 0.2472, 0.75, 0.2725], ["Si", 0.5027, 0.0, 0.2725], ["Ge", 0.7472, 0.25, 0.2725], ["Si", 0.5027, 0.5, 0.2725], ["Ge", 0.7472, 0.75, 0.2725], ["Si", 0.1223, 0.375, 0.2271], ["Ge", 0.3778, 0.125, 0.2271], ["Si", 0.1223, 0.875, 0.2271], ["Ge", 0.3778, 0.625, 0.2271], ["Si", 0.6223, 0.375, 0.2271], ["Ge", 0.8778, 0.125, 0.2271], ["Si", 0.6223, 0.875, 0.2271], ["Ge", 0.8778, 0.625, 0.2271], ["Si", 0.0027, 0.25, 0.1817], ["Ge", 0.2472, 0.0, 0.1817], ["Si", 0.0027, 0.75, 0.1817], ["Ge", 0.2472, 0.5, 0.1817], ["Si", 0.5027, 0.25, 0.1817], ["Ge", 0.7472, 0.0, 0.1817], ["Si", 0.5027, 0.75, 0.1817], ["Ge", 0.7472, 0.5, 0.1817], ["Si", 0.1223, 0.125, 0.1363], ["Ge", 0.3778, 0.375, 0.1363], ["Si", 0.1223, 0.625, 0.1363], ["Ge", 0.3778, 0.875, 0.1363], ["Si", 0.6223, 0.125, 0.1363], ["Ge", 0.8778, 0.375, 0.1363], ["Si", 0.6223, 0.625, 0.1363], ["Ge", 0.8778, 0.875, 0.1363], ["Si", 0.0065, 0.0001, 0.0908], ["Ge", 0.2483, 0.2448, 0.0895], ["Si", 0.997, 0.5095, 0.0904], ["Ge", 0.2417, 0.7524, 0.0912], ["Si", 0.5044, 0.0033, 0.0894], ["Ge", 0.7465, 0.2486, 0.0904], ["Si", 0.5047, 0.504, 0.0917], ["Ge", 0.7468, 0.7496, 0.0871], ["Si", 0.1178, 0.3795, 0.0497], ["Ge", 0.3868, 0.1273, 0.0408], ["Si", 0.1203, 0.8758, 0.0429], ["Ge", 0.3849, 0.6391, 0.0493], ["Si", 0.6268, 0.383, 0.0462], ["Ge", 0.8866, 0.1282, 0.0468], ["Si", 0.623, 0.8836, 0.042], ["Ge", 0.8818, 0.6312, 0.0378], ["Si", 0.9922, 0.2708, 0.003], ["Ge", 0.2814, 0.9646, 0.9982], ["Si", 0.9739, 0.7928, 0.9931], ["Ge", 0.2594, 0.4984, 0.0106], ["Si", 0.482, 0.2926, 0.0014], ["Ge", 0.7664, 0.0052, 0.997], ["Si", 0.4938, 0.7623, 0.9991], ["Ge", 0.7723, 0.4734, 0.9947], ["O", 0.9862, 0.7203, 0.5803], ["O", 0.6823, 0.7501, 0.7873], ["Tm", 0.9038, 0.8683, 0.5529], ["Tm", 0.2813, 0.5195, 0.7336], ["O", 0.0524, 0.2125, 0.9596], ["O", 0.5573, 0.8605, 0.6454], ["O", 0.3525, 0.342, 0.7829], ["O", 0.7707, 0.9149, 0.6012], ["Tm", 0.3488, 0.8936, 0.895], ["O", 0.7908, 0.7421, 0.5099], ["O", 0.9794, 0.0677, 0.8873], ["O", 0.3713, 0.8634, 0.4763], ["Tm", 0.3659, 0.6433, 0.841], ["O", 0.7393, 0.088, 0.948], ["Tm", 0.4647, 0.2323, 0.6333], ["O", 0.1144, 0.1198, 0.474], ["O", 0.2013, 0.0935, 0.7575], ["O", 0.2209, 0.7493, 0.8684], ["Tm", 0.5242, 0.5569, 0.6424], ["O", 0.5249, 0.2189, 0.701], ["O", 0.1862, 0.8396, 0.7591], ["O", 0.7352, 0.4966, 0.9409], ["O", 0.4701, 0.5866, 0.5712], ["O", 0.226, 0.6999, 0.5036], ["O", 0.7402, 0.2077, 0.8649], ["Tm", 0.817, 0.6434, 0.8204], ["O", 0.2239, 0.3513, 0.7035], ["Tm", 0.88, 0.2196, 0.9137], ["O", 0.1479, 0.2282, 0.8428], ["O", 0.968, 0.8961, 0.826], ["O", 0.4379, 0.8037, 0.8055], ["Tm", 0.0839, 0.4028, 0.8245], ["O", 0.5654, 0.6731, 0.9685], ["O", 0.1349, 0.5716, 0.6853], ["O", 0.7653, 0.4637, 0.5602], ["O", 0.1467, 0.5635, 0.7797], ["O", 0.3834, 0.4106, 0.6285], ["O", 0.3929, 0.8528, 0.9754], ["Tm", 0.363, 0.8325, 0.6586], ["Tm", 0.3691, 0.7575, 0.5516], ["O", 0.2355, 0.6851, 0.5992], ["Tm", 0.0821, 0.7161, 0.6411], ["O", 0.2207, 0.5343, 0.9561], ["O", 0.4429, 0.9027, 0.7194], ["Tm", 0.3354, 0.1949, 0.832], ["O", 0.9493, 0.3635, 0.8748], ["Tm", 0.8662, 0.0768, 0.628], ["O", 0.2543, 0.0099, 0.8472], ["Tm", 0.1856, 0.4161, 0.6376], ["O", 0.3312, 0.1136, 0.6602], ["Tm", 0.6217, 0.6109, 0.9049], ["Tm", 0.1584, 0.1337, 0.9079], ["O", 0.5201, 0.0308, 0.5048], ["Tm", 0.3442, 0.4111, 0.9163], ["O", 0.6927, 0.509, 0.8409], ["Tm", 0.824, 0.8932, 0.7677], ["O", 0.5551, 0.794, 0.5412], ["O", 0.2345, 0.9885, 0.9435], ["Tm", 0.526, 0.4238, 0.8122], ["Tm", 0.6008, 0.8544, 0.8421], ["O", 0.3007, 0.2676, 0.5015], ["O", 0.2007, 0.447, 0.5631], ["Tm", 0.3796, 0.4246, 0.5549], ["O", 0.4789, 0.7443, 0.885], ["Tm", 0.026, 0.3308, 0.5601], ["Tm", 0.3362, 0.9435, 0.7799], ["Tm", 0.8295, 0.5042, 0.6284], ["O", 0.6865, 0.2328, 0.501], ["Tm", 0.1171, 0.6231, 0.9057], ["O", 0.8707, 0.2303, 0.5872], ["O", 0.3204, 0.2318, 0.903], ["Tm", 0.5721, 0.9442, 0.582], ["Tm", 0.1101, 0.6081, 0.5486], ["O", 0.6448, 0.3879, 0.638], ["Tm", 0.5271, 0.7184, 0.7428], ["O", 0.7365, 0.9113, 0.7066], ["O", 0.1471, 0.2455, 0.6028], ["O", 0.3943, 0.651, 0.6883], ["O", 0.8781, 0.3463, 0.9818], ["O", 0.3703, 0.9139, 0.5916], ["Tm", 0.7366, 0.7687, 0.6591], ["O", 0.6899, 0.6379, 0.612], ["O", 0.5153, 0.2554, 0.8488], ["Tm", 0.0406, 0.084, 0.8144], ["O", 0.0318, 0.4843, 0.5035], ["O", 0.9145, 0.4931, 0.792], ["Tm", 0.6992, 0.2949, 0.5702], ["O", 0.034, 0.1031, 0.6703], ["O", 0.4451, 0.1033, 0.7806], ["O", 0.7057, 0.9895, 0.8086], ["O", 0.9582, 0.2528, 0.7883], ["O", 0.3678, 0.3844, 0.9911], ["O", 0.9539, 0.0312, 0.7514], ["Tm", 0.1692, 0.0625, 0.6193], ["Tm", 0.9719, 0.5614, 0.727], ["Tm", 0.5876, 0.1551, 0.9055], ["O", 0.7459, 0.7634, 0.8784], ["O", 0.5075, 0.9997, 0.8788], ["O", 0.9767, 0.6747, 0.8623], ["O", 0.6303, 0.6052, 0.4687], ["Tm", 0.5905, 0.0207, 0.6881], ["O", 0.4856, 0.43, 0.4924], ["Tm", 0.8139, 0.3565, 0.8242], ["O", 0.4682, 0.5037, 0.8759], ["Tm", 0.1062, 0.9702, 0.7176], ["O", 0.6406, 0.6236, 0.6969], ["O", 0.8769, 0.4021, 0.696], ["Tm", 0.9158, 0.8566, 0.8911], ["Tm", 0.6897, 0.326, 0.7029], ["O", 0.7817, 0.1638, 0.6924], ["O", 0.0087, 0.4719, 0.6057], ["O", 0.8711, 0.89, 0.9749], ["O", 0.4392, 0.5721, 0.7785], ["Tm", 0.086, 0.7455, 0.806], ["O", 0.0077, 0.9944, 0.59], ["O", 0.2182, 0.4914, 0.8683], ["Tm", 0.3359, 0.2101, 0.7271], ["O", 0.9026, 0.6623, 0.6683], ["O", 0.9306, 0.724, 0.7636], ["Tm", 0.6552, 0.6273, 0.5448], ["O", 0.9528, 0.9424, 0.4919], ["Tm", 0.9497, 0.2163, 0.7192], ["Tm", 0.4905, 0.2208, 0.4968], ["O", 0.8763, 0.3571, 0.4692], ["O", 0.6141, 0.1085, 0.6216], ["O", 0.6672, 0.3211, 0.7747], ["O", 0.0298, 0.7585, 0.9458], ["O", 0.5332, 0.2771, 0.9531], ["O", 0.1705, 0.88, 0.6607], ["Tm", 0.6174, 0.1511, 0.8032], ["O", 0.4971, 0.2665, 0.5629]]}, "structure_after_r2scan": {"lattice_angstrom": [[11.106, 0.0, 0.0], [0.0, 11.106, 0.0], [0.0, 0.0, 30.566]], "sites_fractional": [["Si", 0.0225, 0.0173, 0.4543], ["Ge", 0.2284, 0.2266, 0.4523], ["Si", 0.9757, 0.4588, 0.4545], ["Ge", 0.2626, 0.7603, 0.4504], ["Si", 0.4774, 0.96, 0.4611], ["Ge", 0.7583, 0.2607, 0.4498], ["Si", 0.5313, 0.5078, 0.4493], ["Ge", 0.7421, 0.729, 0.4537], ["Si", 0.1178, 0.3676, 0.4081], ["Ge", 0.3814, 0.1107, 0.4106], ["Si", 0.1217, 0.8771, 0.4086], ["Ge", 0.3823, 0.6183, 0.409], ["Si", 0.6257, 0.3724, 0.4028], ["Ge", 0.879, 0.1171, 0.4091], ["Si", 0.6186, 0.8686, 0.4127], ["Ge", 0.8866, 0.6179, 0.4107], ["Si", 0.9981, 0.2456, 0.3624], ["Ge", 0.2473, 0.9976, 0.3625], ["Si", 0.0031, 0.7483, 0.364], ["Ge", 0.2453, 0.4972, 0.3643], ["Si", 0.4983, 0.244, 0.3631], ["Ge", 0.7427, 0.9961, 0.3652], ["Si", 0.502, 0.748, 0.3636], ["Ge", 0.7525, 0.5036, 0.3618], ["Si", 0.1223, 0.125, 0.3179], ["Ge", 0.3778, 0.375, 0.3179], ["Si", 0.1223, 0.625, 0.3179], ["Ge", 0.3778, 0.875, 0.3179], ["Si", 0.6223, 0.125, 0.3179], ["Ge", 0.8778, 0.375, 0.3179], ["Si", 0.6223, 0.625, 0.3179], ["Ge", 0.8778, 0.875, 0.3179], ["Si", 0.0027, 0.0, 0.2725], ["Ge", 0.2472, 0.25, 0.2725], ["Si", 0.0027, 0.5, 0.2725], ["Ge", 0.2472, 0.75, 0.2725], ["Si", 0.5027, 0.0, 0.2725], ["Ge", 0.7472, 0.25, 0.2725], ["Si", 0.5027, 0.5, 0.2725], ["Ge", 0.7472, 0.75, 0.2725], ["Si", 0.1223, 0.375, 0.2271], ["Ge", 0.3778, 0.125, 0.2271], ["Si", 0.1223, 0.875, 0.2271], ["Ge", 0.3778, 0.625, 0.2271], ["Si", 0.6223, 0.375, 0.2271], ["Ge", 0.8778, 0.125, 0.2271], ["Si", 0.6223, 0.875, 0.2271], ["Ge", 0.8778, 0.625, 0.2271], ["Si", 0.0027, 0.25, 0.1817], ["Ge", 0.2472, 0.0, 0.1817], ["Si", 0.0027, 0.75, 0.1817], ["Ge", 0.2472, 0.5, 0.1817], ["Si", 0.5027, 0.25, 0.1817], ["Ge", 0.7472, 0.0, 0.1817], ["Si", 0.5027, 0.75, 0.1817], ["Ge", 0.7472, 0.5, 0.1817], ["Si", 0.1223, 0.125, 0.1363], ["Ge", 0.3778, 0.375, 0.1363], ["Si", 0.1223, 0.625, 0.1363], ["Ge", 0.3778, 0.875, 0.1363], ["Si", 0.6223, 0.125, 0.1363], ["Ge", 0.8778, 0.375, 0.1363], ["Si", 0.6223, 0.625, 0.1363], ["Ge", 0.8778, 0.875, 0.1363], ["Si", 0.0047, 0.0012, 0.0914], ["Ge", 0.2474, 0.2455, 0.0902], ["Si", 0.9958, 0.5103, 0.0909], ["Ge", 0.2414, 0.7521, 0.0919], ["Si", 0.5024, 0.0049, 0.09], ["Ge", 0.746, 0.2493, 0.0914], ["Si", 0.503, 0.5046, 0.0925], ["Ge", 0.7459, 0.7506, 0.0879], ["Si", 0.117, 0.38, 0.0507], ["Ge", 0.3824, 0.1272, 0.0412], ["Si", 0.1182, 0.8749, 0.0442], ["Ge", 0.3837, 0.6384, 0.0497], ["Si", 0.624, 0.3816, 0.0479], ["Ge", 0.8845, 0.1295, 0.0475], ["Si", 0.6215, 0.8844, 0.0435], ["Ge", 0.8779, 0.6305, 0.0385], ["Si", 0.9888, 0.2736, 0.0047], ["Ge", 0.2771, 0.9639, 0.9999], ["Si", 0.9708, 0.7929, 0.9955], ["Ge", 0.2582, 0.4981, 0.0119], ["Si", 0.4794, 0.2925, 0.0036], ["Ge", 0.763, 0.0062, 0.9986], ["Si", 0.492, 0.7646, 0.0009], ["Ge", 0.7654, 0.4726, 0.9965], ["O", 0.9799, 0.7281, 0.5802], ["O", 0.6774, 0.7534, 0.7877], ["Tm", 0.8972, 0.8751, 0.5525], ["Tm", 0.2773, 0.5272, 0.734], ["O", 0.0499, 0.2157, 0.9616], ["O", 0.5515, 0.8704, 0.6452], ["O", 0.344, 0.3451, 0.7853], ["O", 0.7635, 0.9193, 0.6011], ["Tm", 0.3416, 0.892, 0.896], ["O", 0.7861, 0.7489, 0.5082], ["O", 0.9759, 0.0691, 0.8895], ["O", 0.3694, 0.8672, 0.4754], ["Tm", 0.357, 0.6415, 0.8413], ["O", 0.7353, 0.0824, 0.9485], ["Tm", 0.4586, 0.2377, 0.6333], ["O", 0.116, 0.121, 0.4721], ["O", 0.1973, 0.0996, 0.7597], ["O", 0.2138, 0.7489, 0.8698], ["Tm", 0.5181, 0.5616, 0.6408], ["O", 0.519, 0.2262, 0.7012], ["O", 0.1796, 0.8466, 0.7602], ["O", 0.7258, 0.4958, 0.9431], ["O", 0.4658, 0.5908, 0.5691], ["O", 0.2218, 0.7035, 0.5024], ["O", 0.7372, 0.2086, 0.8664], ["Tm", 0.8129, 0.6472, 0.8216], ["O", 0.2269, 0.3598, 0.7027], ["Tm", 0.8759, 0.2208, 0.9153], ["O", 0.1442, 0.2296, 0.8457], ["O", 0.9597, 0.8998, 0.8273], ["O", 0.4306, 0.8034, 0.8066], ["Tm", 0.0829, 0.4036, 0.8251], ["O", 0.5639, 0.6787, 0.9693], ["O", 0.128, 0.5779, 0.6867], ["O", 0.7611, 0.4679, 0.56], ["O", 0.1493, 0.5711, 0.783], ["O", 0.3791, 0.4156, 0.6262], ["O", 0.3892, 0.854, 0.9779], ["Tm", 0.3587, 0.84, 0.6592], ["Tm", 0.3645, 0.7615, 0.551], ["O", 0.2285, 0.6874, 0.5987], ["Tm", 0.0764, 0.7223, 0.6411], ["O", 0.2161, 0.5358, 0.958], ["O", 0.44, 0.9053, 0.7205], ["Tm", 0.3316, 0.1951, 0.8334], ["O", 0.947, 0.3654, 0.8764], ["Tm", 0.8552, 0.0832, 0.6292], ["O", 0.2474, 0.0104, 0.8488], ["Tm", 0.1826, 0.426, 0.6373], ["O", 0.3264, 0.1159, 0.6614], ["Tm", 0.6159, 0.6123, 0.9052], ["Tm", 0.1556, 0.1343, 0.9097], ["O", 0.5191, 0.0328, 0.5042], ["Tm", 0.3386, 0.4123, 0.9174], ["O", 0.6887, 0.5118, 0.8423], ["Tm", 0.8194, 0.8962, 0.768], ["O", 0.5507, 0.7999, 0.5411], ["O", 0.2287, 0.9868, 0.9456], ["Tm", 0.5216, 0.4255, 0.8129], ["Tm", 0.5943, 0.8553, 0.843], ["O", 0.2976, 0.2741, 0.501], ["O", 0.1942, 0.4504, 0.5619], ["Tm", 0.3733, 0.4271, 0.5528], ["O", 0.4717, 0.7432, 0.8859], ["Tm", 0.0202, 0.3364, 0.5603], ["Tm", 0.3334, 0.9456, 0.7804], ["Tm", 0.8249, 0.5096, 0.6282], ["O", 0.6845, 0.2347, 0.5005], ["Tm", 0.1088, 0.6221, 0.907], ["O", 0.8648, 0.2394, 0.5896], ["O", 0.3216, 0.2302, 0.9053], ["Tm", 0.5657, 0.9524, 0.5811], ["Tm", 0.1029, 0.6127, 0.5482], ["O", 0.6373, 0.3936, 0.6376], ["Tm", 0.5232, 0.7211, 0.7429], ["O", 0.7324, 0.9176, 0.7061], ["O", 0.1397, 0.2535, 0.6044], ["O", 0.3889, 0.657, 0.6878], ["O", 0.8735, 0.3476, 0.9838], ["O", 0.3659, 0.9184, 0.5911], ["Tm", 0.7305, 0.7759, 0.6578], ["O", 0.684, 0.6431, 0.6111], ["O", 0.5125, 0.2569, 0.8492], ["Tm", 0.0372, 0.0859, 0.8161], ["O", 0.0276, 0.4882, 0.5019], ["O", 0.9142, 0.4969, 0.7936], ["Tm", 0.6928, 0.2992, 0.5708], ["O", 0.0256, 0.1095, 0.6709], ["O", 0.4421, 0.1066, 0.7809], ["O", 0.7009, 0.9906, 0.8099], ["O", 0.9565, 0.2565, 0.7899], ["O", 0.368, 0.3858, 0.992], ["O", 0.949, 0.0366, 0.7526], ["Tm", 0.1615, 0.0684, 0.6194], ["Tm", 0.9645, 0.5668, 0.7271], ["Tm", 0.5805, 0.1561, 0.9058], ["O", 0.7394, 0.7651, 0.8797], ["O", 0.4991, 0.0004, 0.8791], ["O", 0.9703, 0.6815, 0.8642], ["O", 0.629, 0.6075, 0.4672], ["Tm", 0.5854, 0.0275, 0.6887], ["O", 0.4857, 0.432, 0.491], ["Tm", 0.8113, 0.36, 0.8256], ["O", 0.4624, 0.5044, 0.8765], ["Tm", 0.1025, 0.9786, 0.7183], ["O", 0.6346, 0.6282, 0.6957], ["O", 0.8713, 0.4076, 0.6961], ["Tm", 0.9094, 0.8604, 0.8928], ["Tm", 0.6833, 0.3344, 0.7034], ["O", 0.7731, 0.1695, 0.6947], ["O", 0.0054, 0.4822, 0.605], ["O", 0.8673, 0.8897, 0.9782], ["O", 0.4364, 0.5744, 0.7782], ["Tm", 0.0819, 0.7506, 0.8074], ["O", 0.9982, 0.0032, 0.5904], ["O", 0.213, 0.4912, 0.8707], ["Tm", 0.3316, 0.2156, 0.7282], ["O", 0.8959, 0.6676, 0.6684], ["O", 0.9254, 0.7276, 0.7649], ["Tm", 0.6506, 0.632, 0.5437], ["O", 0.9547, 0.949, 0.4919], ["Tm", 0.9431, 0.2214, 0.7205], ["Tm", 0.4879, 0.2234, 0.4959], ["O", 0.8723, 0.3619, 0.4672], ["O", 0.6143, 0.1173, 0.6216], ["O", 0.6643, 0.3263, 0.7757], ["O", 0.0248, 0.7587, 0.9481], ["O", 0.5384, 0.2731, 0.9569], ["O", 0.1648, 0.8877, 0.6604], ["Tm", 0.6155, 0.1535, 0.8032], ["O", 0.4912, 0.2673, 0.5618]]}, "definitions": "The barrier for holes is the channel's valence edge less the insulator's, and that for electrons is the insulator's conduction edge less the channel's. By our own rule, the glass's valence edge passes over one filled level for every 20 anions, which in oxides usually puts it 0.2 to 0.7 eV under the highest, and with nitrogen can put it further. Its conduction edge passes over up to as many empty levels that are spread over fewer than ten atoms.", "run_times": ["r²SCAN and HSE06 on the channel's crystal in our DFT code (8 atoms): 40 s on 16 vCPUs (AMD EPYC).", "melt, quench and vibrations of the glass with PET-MAD, 6 runs (100 atoms): 1,040 to 2,305 s each on 4 vCPUs (AMD EPYC, Intel Xeon).", "r²SCAN relaxation of the glass in our DFT code, 6 runs (100 atoms): 101 to 878 s each on 16 vCPUs (AMD EPYC, Intel Xeon).", "levels of the glass in our DFT code, once with HSE06 and twice with dielectric-dependent PBE0, 6 runs (100 atoms): 205 to 472 s each on 16 vCPUs (AMD EPYC, Intel Xeon).", "melt and quench of the insulator on the channel with PET-MAD, 10 runs (219 atoms): 577 to 1,211 s each on 16 vCPUs (AMD EPYC, Intel Xeon).", "r²SCAN relaxation of the stack in our DFT code, 10 runs (219 atoms): 234 to 566 s each on 16 vCPUs (Intel Xeon)."]}